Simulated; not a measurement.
{"title": "Diffusion of Sn through hexagonal VN, by V vacancies", "series": ["Guests in hexagonal VN, on the V site", "Sn in conducting nitrides, on a metal's site"], "method": "Plane-wave PAW DFT in our DFT code, in a neutral periodic cell of the ideal crystal, of fixed size, at 0 K, with no zero-point energy or spin–orbit coupling. The learned potential PET-OMat-S 1.0 proposed starting structures, and gives none of the values. r²SCAN relaxed them with quicker settings: a 2×2×2 k-mesh, a smearing of 0.2 eV, coarser grids, larger cores for a host's late metals, and plane waves that fade out around 390 eV. r²SCAN's energies are single points at those structures, on a 6×6×6 mesh (interpolated from a coarser one) with that cutoff at 510 eV and a search for lower electronic and magnetic states, and are extrapolated from a smearing of 0.1 eV to none. PBEsol, RPBE and optB86b-vdW gave single points on the coarse mesh, with spin only where r²SCAN has moments and with those structures stretched to each one's own lattice, and take r²SCAN's correction for the mesh.", "search": "The potential found 10 forms and tried 43 paths between them. r²SCAN then made 7 relaxations, screened the saddles that could matter by single points, and made 6 climbing-image elastic bands, from bent starts. No saddle's vibrations were calculated. The search allows one vacancy, within 4.8 Å of the guest, and at most one host atom on a wrong site, so it leaves out clusters of vacancies. This is diffusion through the perfect lattice, while in a real film grain boundaries are often much faster.", "definitions": "The migration barrier is the highest saddle of the lowest path found on which the guest can travel without end, over the defect's lowest form. The pair has to travel as a whole, so the vacancy must also get round the guest, or leave it and come back. A binding energy is positive where the two attract. The activation energies are the highest saddle over the lone guest on its site, with and without the cost of making the vacancy, and hold at low temperature while few guests are paired. But where a vacancy costs less than the binding energy, most guests on these sites are paired in equilibrium, so the one with equilibrium vacancies counts from the pair, and equals the migration barrier. Clusters aren't allowed for. A guest that prefers another sort of site has to pay that difference too. A removed host atom goes to a reservoir at either of two limits. Each is where the host meets that pure element (body-centred cubic V; N₂ gas) or, if that comes first, where the other element's vacancies cost nothing. Each method has its own limits, which are named as in r²SCAN. These are outer bounds, which ignore antisites, the host's other compounds and any that the guest would form. A relaxation volume is by how much the defect would swell the crystal at a fixed shape (which the bulk modulus also assumes), and directions are on the conventional cell's three axes.", "known_errors": "Against measurements, the main method's activation energies with equilibrium vacancies, taken at a pure element's chemical potential or midway between the two and not at these records' narrower limits, were 51% off on average (2.25 eV, and at worst 101% too high, for Mo in MoSi₂) for 10 cases in TiC, ZrC, NbC, NiAl, MoSi₂, TiSi₂, CoSi₂ and TiN, and 9 were too high. That misses our mark for the values. The other functionals erred alike. The cell's size and the search's limits explain a part. The rest, which wasn't tested, is probably that real samples are off stoichiometry, and diffuse by clusters of defects or along boundaries. So diffusion in a real film may be many decades faster. The barrier wasn't checked apart from the other terms. In tests, a final mesh 1.6 times as dense moved 9 barriers by 0.01 eV on average (0.4% of their size, and 0.03 eV at most), and 21 vacancies' formation energies by 0.03 eV on average (1.4% of their size, and 0.13 eV at most). Cells of twice the size moved 14 barriers by 0.09 eV on average (3.0% of their size, and 0.39 eV at most), and 12 vacancies' formation energies by 0.07 eV on average (2.3% of their size, and 0.29 eV at most). VASP in our DFT code's place moved 7 barriers by 0.01 eV on average (0.3% of their size, and 0.02 eV at most), and 4 vacancies' formation energies by 0.01 eV on average (0.3% of their size, and 0.02 eV at most). The search can miss a lower path or form. Of 53 routes that a test searched again, twice as hard and with other potentials, 4 ended with a saddle or a resting form over 0.1 eV lower, and 2 with one that much higher, by up to 23% of the barrier. Binding energies are less sure in proportion. The denser mesh moved 7 of them by 0.03 eV on average (9% of their size, and 0.06 eV at most), and the larger cells moved 10 by 0.04 eV (10%, and 0.14 eV at most).", "doubts": ["Some of these results are doubtful; see the notes after them."], "host": {"name": "hexagonal VN", "structure": "WC type", "space_group": "P-6m2 (187)", "r²SCAN lattice constants, Å": [2.728, 2.728, 2.633], "r²SCAN bulk modulus, GPa": 359, "supercell": "128 sites, at least 10.53 Å from their images", "formation energy, eV per atom": {"r²SCAN": -1.35, "PBEsol": -1.38, "RPBE": -0.97, "optB86b-vdW": -1.37}, "r²SCAN mean Bader charges, e": {"V": 1.49, "N": -1.49}, "r²SCAN chemical potentials, in eV from the pure elements'": {"V-rich": {"V": 0.0, "N": -2.71}, "N-rich": {"V": -2.71, "N": 0.0}}}, "values": {"migration barrier, eV": {"r²SCAN": 2.55, "PBEsol": 2.84, "RPBE": 2.56, "optB86b-vdW": 2.73}, "vacancy's formation energy, eV": {"against pure V": {"r²SCAN": 4.66, "PBEsol": 4.79, "RPBE": 4.03, "optB86b-vdW": 4.69}, "V-rich": {"r²SCAN": 4.66, "PBEsol": 4.79, "RPBE": 4.03, "optB86b-vdW": 4.69}, "N-rich": {"r²SCAN": 1.95, "PBEsol": 2.03, "RPBE": 2.08, "optB86b-vdW": 1.96}}, "activation energy with equilibrium vacancies, eV": {"V-rich": {"r²SCAN": 6.55, "PBEsol": 6.96, "RPBE": 5.95, "optB86b-vdW": 6.76}, "N-rich": {"r²SCAN": 3.84, "PBEsol": 4.2, "RPBE": 4.0, "optB86b-vdW": 4.02}}, "binding energy of the lowest pair, eV": {"r²SCAN": 0.65, "PBEsol": 0.67, "RPBE": 0.65, "optB86b-vdW": 0.66}, "activation energy at a fixed concentration of vacancies, eV": {"r²SCAN": 1.89, "PBEsol": 2.17, "RPBE": 1.92, "optB86b-vdW": 2.07}, "r²SCAN binding energy of a pair 4.72 Å apart, partly with the quicker settings, eV": -0.01, "the path's highest hop that moves the guest": {"in which": "the guest moves 2.63 Å", "its top over the lowest pair, eV": {"r²SCAN": 1.37, "PBEsol": 1.59, "RPBE": 1.4, "optB86b-vdW": 1.5}}, "directions": "That barrier is for travel within the (0 0 1) plane or any equivalent. A vacancy that goes further than 4.8 Å from the guest wasn't tried, and might open more directions at that barrier.", "migration barrier in all three dimensions (an upper bound), eV": {"r²SCAN": 2.94, "PBEsol": 3.03, "RPBE": 2.77, "optB86b-vdW": 2.96}, "agreement": "r²SCAN, PBEsol, RPBE and optB86b-vdW put the migration barrier from 2.55 to 2.84 eV, a spread of 11% of r²SCAN's value."}, "rates": {"about": "Each is log₁₀ of a rate in s⁻¹, as ν exp(−E/kT) with that functional's energy. ν is 5.7 THz, the frequency in a sine-shaped well of the limiting hop's r²SCAN height, length and mass. That leaves out the entropy and the number of equivalent hops, which can add two or more decades, and an error of 0.1 eV is 0.75 decades at 400 °C.", "one pair's passages over the highest saddle": {"100 °C": {"r²SCAN": -21.6, "PBEsol": -25.6, "RPBE": -21.9, "optB86b-vdW": -24.1}, "400 °C": {"r²SCAN": -6.3, "PBEsol": -8.5, "RPBE": -6.4, "optB86b-vdW": -7.7}, "800 °C": {"r²SCAN": 0.8, "PBEsol": -0.6, "RPBE": 0.7, "optB86b-vdW": -0.1}}}, "the lowest form, in r²SCAN": {"form": "The guest is on a site of V, 0.23 Å from its centre. Empty site: V (2.4 Å from the guest).", "guest's nearest atoms' distances, Å": {"N": [2.1, 2.1, 2.1, 2.3, 2.3, 2.3]}, "guest's Bader charge, e": 1.76, "guest's Bader volume, Å³": 11.2, "guest's moment, μB": 0.0, "relaxation volume, Å³": 6.2, "atoms around the guest (x y z from it, Å)": "N -1.54 -0.89 1.12; N 0.00 1.78 1.12; N 1.54 -0.89 1.12; N 1.41 -0.81 -1.63; N 0.00 1.63 -1.63; N -1.41 -0.81 -1.63; V 2.77 -0.01 -0.23; V 1.39 -2.40 -0.23; V -1.39 -2.39 -0.23; V 1.38 2.40 -0.23; V -2.77 -0.01 -0.23; V -1.38 2.40 -0.23; V 0.00 0.00 -2.90; N 2.71 1.57 1.09; N 0.00 -3.13 1.09; N -2.71 1.57 1.09"}, "the highest saddle, in r²SCAN": {"on a hop in which": "an atom of V moves 2.77 Å", "that atom's nearest atoms' distances, Å": {"N": [1.88, 1.88, 2.23, 2.23, 2.23, 2.23], "V": [2.19]}, "guest's nearest atoms' distances, Å": {"N": [2.15, 2.15, 2.15, 2.15, 2.17, 2.17], "V": [2.69, 2.69, 2.74, 2.74, 2.79]}, "guest's Bader charge, e": 1.92, "guest's Bader volume, Å³": 10.7, "guest's moment, μB": 0.03, "relaxation volume, Å³": 8.8, "atoms around the guest (x y z from it, Å)": "N -1.39 -0.87 -1.39; N 0.05 1.64 -1.39; N -1.39 -0.87 1.39; N 0.05 1.64 1.39; N 1.39 -0.80 1.46; N 1.39 -0.80 -1.46; V 0.03 -0.02 2.69; V 0.03 -0.02 -2.69; V -2.74 -0.02 0.00; V -1.36 2.38 0.00; V 2.42 -1.39 0.00; V -1.35 -2.47 0.00; V 1.46 2.40 0.00; N -2.70 1.56 1.31; N -2.70 1.56 -1.31; N -0.04 -3.21 1.37; N -0.04 -3.21 -1.37; N 2.76 1.64 -1.37; N 2.76 1.64 1.37"}, "path": {"about": "Energies here are r²SCAN's with the quicker settings, over form A, which is the lowest with the final ones. These hops can be repeated without end, and each round advances the guest by 2.36 Å along [1 2 0] on average.", "forms": {"A": {"energy, eV": 0.0, "form": "The guest is on a site of V, 0.23 Å from its centre. Empty site: V (2.4 Å from the guest)."}, "B": {"energy, eV": 0.07, "form": "The guest is on a site of V, 0.07 Å from its centre. Empty site: V (2.7 Å from the guest)."}, "C": {"energy, eV": 0.66, "form": "The guest is on a site of V, 0.0 Å from its centre. Empty site: V (4.7 Å from the guest)."}}, "hops": [{"from": "B", "to": "C", "in which": "an atom of V moves 2.64 Å", "top, eV": 2.65}, {"from": "C", "to": "B", "in which": "an atom of V moves 2.64 Å", "top, eV": 2.65}, {"from": "B", "to": "B", "in which": "the guest moves 2.63 Å", "top, eV": 1.55}, {"from": "B", "to": "B", "in which": "an atom of V moves 2.77 Å", "top, eV": 2.67}]}, "notes_on_the_results": {"doubts": ["The final run for the highest saddle fell 0.14 eV into another electronic or magnetic state, and the atoms weren't relaxed again.", "The final run for another saddle fell 0.12 eV into another electronic or magnetic state, and the atoms weren't relaxed again."]}, "run_times": ["r²SCAN relaxation of the perfect supercell, in our DFT code (128 atoms): 50 s on 16 vCPUs (AMD EPYC).", "r²SCAN single points at the full cutoff, on the fine mesh with a search for lower electronic states, and on the coarse mesh, in our DFT code, 2 runs (127 to 128 atoms): 379 to 614 s each on 32 vCPUs (AMD EPYC).", "single points in PBEsol, RPBE, optB86b-vdW, in our DFT code, 2 runs (127 to 128 atoms): 97 to 128 s each on 8 vCPUs (AMD EPYC).", "relaxations of a reference crystal or molecule in each functional, in our DFT code, 8 runs (1 to 4 atoms): 8 to 29 s each on 8 vCPUs (AMD EPYC).", "a search for forms and paths with the learned potential PET-OMat-S 1.0, which only proposes structures (127 atoms): 630 s on 8 vCPUs (AMD EPYC).", "a stretch of the search for the lowest path, which is many r²SCAN relaxations and elastic bands, in our DFT code (127 atoms): 193 s on one H100.", "r²SCAN single points at the full cutoff, on the fine mesh with a search for lower electronic states, and on the coarse mesh, in our DFT code, 9 runs (127 to 128 atoms): 42 to 98 s each on one H100.", "single points in PBEsol, RPBE, optB86b-vdW, in our DFT code, 2 runs (127 to 128 atoms): 14 to 284 s each on one H100.", "a search for single sites' forms with the learned potential PET-OMat-S 1.0, which only proposes structures, 2 runs (127 to 128 atoms): 95 to 734 s each on 4 vCPUs (AMD EPYC).", "r²SCAN relaxations of one site, in our DFT code, 2 runs (127 to 128 atoms): 66 to 82 s each on 8 vCPUs (AMD EPYC, AMD EPYC 9755)."]}